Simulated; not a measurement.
{"formula": "GaAlAs2", "space_group": "R3m", "property": "self-trapping of a carrier as a small polaron", "of": {"carrier": "hole"}, "method": {"name": "r²SCAN supercell at one k-point, searched from several distortions in PBEsol, with the carrier's self-interaction avoided by taking its energy from an orbital of the distorted, neutral cell and its forces from a run with a twentieth of it", "program": "VASP 6.6.1, with our DFT code for the permittivities", "known_error": "In 34 cases in oxides and halides, of which only three were free holes, it agreed with measurement on whether a carrier traps itself."}, "notes": ["The supercell has 48 atoms, and its images lie 10.6 Å apart. In that cell, at one mean-value k-point, away from Γ, VASP relaxed three starting distortions with PBEsol, in which none bound the hole, and then the likeliest of them with r²SCAN. In r²SCAN, at that k-point, the undistorted cell's highest filled orbital is 81% on As and 14% on Ga, counting only what lies within spheres about the atoms.", "A starting distortion around a single atom was calculated for As and Ga, and for no other element.", "The remaining notes are on the crystal's structure and ground state.", "The gap in r²SCAN is typically 20 to 30% too narrow, by our tests."], "structure": {"cell": {"a": 4.012, "c": 19.652}, "sites": [["Ga", "3a", 0, 0, 0], ["Al", "3a", 0, 0, 0.4995], ["As", "3a", 0, 0, 0.125], ["As", "3a", 0, 0, 0.6247]], "relaxed_in": "r²SCAN", "starting_structure": "a calculated one from the Materials Project"}, "values": {"trapping_energy_eV": 0.0}, "ground_state": {"method": "r²SCAN", "program": "our DFT code", "energy_above_hull_meV_per_atom": 3, "magnetic_order": "none"}, "notes_on_the_results": {"notes": ["No self-trapped hole was found. From the likeliest starting structure it spread too far to count as localised in both functionals, even when the forces that it exerts on the atoms were artificially increased. So the trapping energy is given as 0. A large polaron, wider than the cell, isn't ruled out."]}, "run_times": {"this_property": ["Our DFT code, r²SCAN single point (4 atoms, 108 k-points): 4 s on 4 vCPUs (AMD EPYC).", "Our DFT code, r²SCAN DFPT Γ-point phonons, permittivity and Born charges with their ground state (4 atoms, 256 k-points, 864-point k-mesh for the density and further k-points of its own for the field's response): 47 s on 4 vCPUs (AMD EPYC 9R45)."]}}